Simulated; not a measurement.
{"formula": "NiGeF6", "space_group": "P-31c", "property": "relaxed structure and formation energy", "method": {"name": "r²SCAN+U (U = 2.4 eV on Ni)", "program": "dft", "known_error": "On oxides and halides with a U in our tests, it missed measured formation enthalpies by 0.03 eV per atom and volumes by 1% on average. Its competing phases and elements may have used one too. Put on one zero, their energies agreed within 0.13 meV per atom in nine of ten, but about one magnetic run in fifty ended in another state."}, "notes": ["A learned potential took the relaxation's first steps, and DFT finished it. No distortion of lower symmetry was looked for, except any that an order of spins or orbitals brings, so the crystal may be unstable against one.", "The hull is built from a list of measured and predicted phases of these elements, in the same method. Most of those were relaxed by a learned potential and then loosely by DFT, which in a few left the potential's cell as it was.", "The energies of the metals with a U, and of O₂, F₂ and Cl₂, each have a shift that is fitted to measured formation enthalpies.", "In our tests on fluorides of Cr and Co, the method favoured the metal's higher valence by about 0.2 eV per metal atom, which bears on the energy above the hull.", "The formation energy is relative to Ni's fitted energy, diamond Ge and F₂'s fitted energy.", "In our tests on five chlorides and bromides, the gap in r²SCAN with a U was up to 1.5 eV too narrow. We have tested no fluoride, whose gap may be several eV too narrow.", "r²SCAN+U can choose the wrong magnetic order, or give one to a crystal that really has none."], "values": {"formation_energy_eV_per_atom": -2.536, "energy_above_hull_meV_per_atom": 15, "band_gap_eV": 5.26, "gap_is_direct": false, "least_direct_gap_eV": 5.27, "density_g_per_cm3": 4.59, "volume_Å3_per_atom": 11.09, "magnetic_order": "antiferromagnetic", "kind_of_order_is_decided_in_this_method": true, "net_moment_μB_per_formula_unit": 0.0, "dimensions_of_bonding": 3, "is_polar": false, "nearest_neighbours_Å": {"Ge–F": 1.8, "Ni–F": 2.01}, "neighbours": {"Ni": "6 F at 2.01 Å [NiF₆ octahedron, angles 87 to 97°]", "Ge": "6 F at 1.80 Å [GeF₆ octahedron]", "F": "1 Ge at 1.80 Å and 1 Ni at 2.01 Å (Ge–F–Ni 137°)"}, "shortest_distances_of_other_pairs_Å": {"Ni–Ge": 3.56}, "lowest_mixture_of_other_formulas": [{"formula": "GeF4", "space_group": "Cmce", "share_of_atoms": 0.625, "formation_energy_eV_per_atom": -2.549, "structure_is_from": "our own calculations"}, {"formula": "NiF2", "space_group": "P4_2/mnm", "share_of_atoms": 0.375, "formation_energy_eV_per_atom": -2.309, "structure_is_from": "the Materials Project"}], "energy_above_that_mixture_meV_per_atom": -77}, "structure": {"cell": {"a": 4.785, "c": 8.95}, "sites": [["Ni", "2c", "1/3", "2/3", 0.25], ["Ge", "2b", 0, 0, 0], ["F", "12i", 0.011, 0.313, 0.1166]], "relaxed_in": "r²SCAN+U (U = 2.4 eV on Ni)", "before_relaxation": {"source": "a calculated one from the Alexandria database", "space_group": "P-31c", "cell": {"a": 4.877, "c": 9.073}, "sites": [["Ni", "2c", "1/3", "2/3", 0.25], ["Ge", "2b", 0, 0, 0], ["F", "12i", 0.0157, 0.3144, 0.1167]]}}, "notes_on_the_results": {"notes": ["Through its 6 F, Ni shares corners with 6 Ge. Through its 6 F, Ge shares corners with 6 Ni.", "The crystal lies 15 meV per atom above another structure of this formula, one built by analogy with a form of NiSnF₆, in space group R-3. That structure has a formation energy of −2.551 eV per atom and 11.5 Å³ per atom, and is listed with 8 atoms in its primitive cell. On its own mesh of k-points, that structure's gap is 5.0 eV in r²SCAN+U (a full calculation may find another magnetic order, and a gap that differs by about 1 eV).", "The GeF₄ in the mixture lies 4 meV per atom below a measured form, which is in space group I-43m (COD 1530188).", "Occupations of the d shells' natural orbitals, out of 1 for each spin, with U = 2.4 eV on Ni: Ni, majority 1.00 × 5 and minority 1.00 × 3, 0.09 × 2.", "The band gap is indirect, from a point near k = (0.22, 0.22, 0.35) to a point near k = (0.33, 0.33, 0.13). The least direct gap lies at a point near k = (0.33, 0.33, 0.23). Here k is in the reciprocal axes of the conventional cell."]}, "run_times": {"relaxation_and_ground_state": ["The learned potential PET-OMat, first guess at the structure, which DFT may not use (16 atoms): 9 s on 4 vCPUs (AMD EPYC).", "r²SCAN+U single point, 7 runs (16 atoms): from 9 s (75 k-points, light settings) to 13 s (75 k-points, spin-polarised, light settings) on 4 vCPUs (AMD EPYC), summing to 80 s.", "r²SCAN+U single point, 6 runs (spin-polarised): from 8 s (32 atoms, 54 k-points, light settings) to 15 s (16 atoms, 320 k-points) on 16 vCPUs (AMD EPYC), summing to 70 s.", "r²SCAN+U relaxation (16 atoms, 75 k-points, spin-polarised, 7 steps): 8 s on 16 vCPUs (AMD EPYC).", "r²SCAN+U single point with band energies, 2 runs (16 atoms, 320 k-points, spin-polarised): 17 s (bands at 19 k-points) and 22 s (bands at 69 k-points) on 16 vCPUs (AMD EPYC).", "Together these used 37 vCPU-minutes."]}}